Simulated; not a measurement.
{"formula": "Co14IrPt", "space_group": "P4/mmm", "property": "plasma frequency and Fermi velocity", "method": {"name": "r²SCAN", "program": "The DFT code and BoltzTraP2 26.3.1", "known_error": "In our tests on 28 metals, its plasma frequencies missed the measured ones by 13% in the median and were mostly too high, most of all in the magnets Fe and FeSn, at 1.7 and 2.6 times the measured."}, "notes": ["BoltzTraP2 interpolated the bands from 700 irreducible k-points. The sums over the Fermi surface are at 300 K, without spin–orbit coupling. The plasma frequency is Drude's, unscreened. All electrons are taken to have one mean free path λ, which isn't calculated. Correlations that make electrons heavier are left out.", "These are the figures of the magnetic order that is given, and can change much with that order.", "The remaining notes are on the crystal's structure and ground state.", "r²SCAN puts the magnetic metals Cr, Fe and Co too low in energy beside many of their compounds, so one that has been made can seem unstable, most of all where that element is among its competing phases.", "The magnetic orders were compared without spin–orbit coupling, which is strong on Ir, and can change which is lowest.", "r²SCAN can give a metal moments that are too large, or that the real one lacks, and can choose the wrong order."], "values": {"plasma_frequency_eV": 5.5, "rms_fermi_velocity_1e5_m_per_s": 4.13, "resistivity_times_mean_free_path_1e-16_ohm_m2": 9.12, "lowest_plasma_frequency_eV": 5.48, "highest_plasma_frequency_eV": 5.51, "resistivity_times_mean_free_path_along_best_axis_1e-16_ohm_m2": 9.08, "resistivity_times_mean_free_path_along_worst_axis_1e-16_ohm_m2": 9.14, "spin_polarisation_of_current_percent": 56}, "structure": {"cell": {"a": 5.072, "c": 7.14}, "sites": [["Co", "1a", 0, 0, 0], ["Co", "1c", 0.5, 0.5, 0], ["Co", "2e", 0, 0.5, 0.5], ["Co", "2f", 0, 0.5, 0], ["Co", "8r", 0.2492, 0.2492, 0.2393], ["Ir", "1b", 0, 0, 0.5], ["Pt", "1d", 0.5, 0.5, 0.5]], "relaxed_in": "r²SCAN", "starting_structure": "a calculated one from the Alexandria database"}, "ground_state": {"method": "r²SCAN", "program": "dft", "energy_above_hull_meV_per_atom": 25, "magnetic_order": "ferromagnetic"}, "notes_on_the_results": {"notes": ["The plasma frequency is 5.51 eV in the ab plane and 5.48 along c, with a root mean square of 5.50.", "The resistivity times λ is 9.14 × 10⁻¹⁶ Ω m² in the ab plane and 9.08 along c, with a harmonic mean of 9.12.", "The mean plasma frequency is 4.85 eV for the majority spin and 2.58 eV for the minority spin, which add in squares. In these sums the two spins have 0.15 and 0.63 states per eV and atom, with root-mean-square velocities of 8.26 and 2.16 × 10⁵ m/s. With one relaxation time, the current's spin polarisation is 56%, in favour of the majority spin."]}, "run_times": {"this_property": ["r²SCAN single point with band energies, 13 runs (16 atoms, 1,210 k-points, spin-polarised): from 42 s (bands at 160 k-points) to 3.1 min (bands at 233 k-points) on 16 vCPUs, summing to 17 min.", "BoltzTraP2, band interpolation and Boltzmann transport, 4 runs (16 atoms): from 36 s (31 bands, 50 irreducible k-points) to 44 s (31 bands, 700 irreducible k-points) on 4 vCPUs (AMD EPYC), summing to 2.8 min.", "Together these used 4.8 vCPU-hours."]}}